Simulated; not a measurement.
{"formula": "CsCrP2SeS6", "space_group": "C2", "property": "band gap", "method": {"name": "HSE06, without phonons or spin–orbit coupling", "program": "dft", "known_error": "In our tests on 44 magnetic insulators of 3d metals, HSE06 missed the measured gap, mostly an edge of absorption, by 0.7 eV on average, and was usually too wide."}, "notes": ["Whether the gap is direct is judged in the zone of the magnetic cell, which is twice as large as the crystal's primitive cell and folds its bands.", "HSE06 can open a false gap in a magnetic chalcogenide, pnictide or intermetallic compound of V, Cr, Fe, Co or Ni that is really a metal, or make a real gap far too wide: in one of our tests three times the measured one.", "Excitations within a partly filled d shell can absorb light far below this gap.", "The remaining notes are on the crystal's structure and ground state.", "r²SCAN+rVV10 can choose the wrong magnetic order, or give one to a crystal that really has none."], "values": {"band_gap_eV": 3.07, "gap_type": "indirect", "least_direct_gap_eV": 3.11}, "structure": {"cell": {"a": 8.749, "b": 9.496, "c": 6.854, "beta": 96.82}, "sites": [["Cs", "2a", 0, 0, 0], ["Cr", "2b", 0, 0.6044, 0.5], ["P", "4c", 0.205, 0.2548, 0.577], ["Se", "2b", 0, 0.1069, 0.5], ["S", "4c", 0.1404, 0.4298, 0.7119], ["S", "4c", 0.1556, 0.6335, 0.2333], ["S", "4c", 0.1788, 0.7768, 0.6593]], "relaxed_in": "r²SCAN+rVV10", "starting_structure": "a calculated one from the Open Quantum Materials Database"}, "ground_state": {"method": "r²SCAN+rVV10", "program": "dft", "energy_above_hull_meV_per_atom": 1, "band_gap_eV": 2.1, "magnetic_order": "antiferromagnetic"}, "run_times": {"this_property": ["HSE06 single point with band energies (22 atoms, 16 k-points, bands at 5 k-points, spin-polarised): 60 s on 32 vCPUs (Intel Xeon)."]}}